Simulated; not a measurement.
{"formula": "La3Si6N11", "space_group": "P4bm", "property": "spin–orbit splittings at the band edges", "method": {"name": "r²SCAN with spin–orbit coupling", "program": "dft", "known_error": "In our tests on 11 semiconductors with no atom heavier than tellurium, r²SCAN's split-off energies were typically 5% under the measured ones (in Carrier and Wei, arXiv:cond-mat/0403409), while its gaps are usually too narrow, and its spin splittings have had only one test against measurement (Sakano et al., arXiv:1205.3005)."}, "notes": ["The bands, and so the gap, were made self-consistent with spin–orbit coupling, with no atom moved.", "Coordinates of k are in the reciprocal axes of the conventional cell.", "The remaining notes are on the crystal's structure and ground state.", "The gap in r²SCAN is typically 20 to 30% too narrow, by our tests."], "values": {"r²SCAN_gap_without_the_coupling_eV": 3.45, "r²SCAN_gap_with_the_coupling_eV": 3.45, "valence_top_at": "Z", "conduction_bottom_at": "near k = (0, 0, 0.33)", "valence_spin_splitting_meV": 0, "valence_spin_splitting_coefficient_α_eV_Å": "under 0.05", "conduction_spin_splitting_meV": 0}, "structure": {"cell": {"a": 10.197, "c": 4.85}, "sites": [["La", "2a", 0, 0, 0], ["La", "4c", 0.181, 0.681, 0.0132], ["Si", "4c", 0.3833, 0.8833, 0.0442], ["Si", "8d", 0.0783, 0.2094, 0.5344], ["N", "2b", 0.5, 0, 0.0696], ["N", "4c", 0.3463, 0.8463, 0.6981], ["N", "8d", 0.0744, 0.233, 0.1817], ["N", "8d", 0.0799, 0.822, 0.6406]], "relaxed_in": "r²SCAN", "starting_structure": "a measured one from the Crystallography Open Database"}, "ground_state": {"method": "r²SCAN", "program": "dft", "energy_above_hull_meV_per_atom": 0, "magnetic_order": "none"}, "notes_on_the_results": {"notes": ["Without the coupling, neither edge is a threefold level that lies clear of the other bands, so no split-off energy is given.", "Spins at the valence edge: the band's two branches lie within 1 meV of each other. Near Z they have no splitting that is linear in k, or one with a coefficient under 0.05 eV Å.", "Spins at the conduction edge: the band's two branches lie within 1 meV of each other. The edge is a valley away from the k-points at which time reversal makes them meet, so it has no linear coefficient. Of such points the band comes nearest to the edge at Z, 5.7 meV higher, near which its branches part by 2αk, with α of 0.07 eV Å across [0 0 1] and next to nothing along it."]}, "run_times": {"this_property": ["r²SCAN+SOC single point with band energies (40 atoms, 24 k-points, with a search for the band edges over many further k-points): 3.0 min on 16 vCPUs (AMD EPYC)."]}}